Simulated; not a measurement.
{"formula": "Ge4Se3S", "space_group": "P-1", "property": "point defect", "of": {"defect": "F on S's site"}, "method": {"name": "DD-RSH-CAM supercell at one k-point, with the atoms relaxed from where r²SCAN+rVV10 left them after a search in PBEsol, and corrected for its size, with r²SCAN+rVV10's changes of energy in a larger supercell of 144 atoms", "program": "VASP 6.6.1, with our DFT code for the band gap and the permittivities, and pydefect 0.10.1 for the correction", "known_error": "Seventeen donors' levels were 0.19 eV from measured ones on average, but the six deeper than 0.1 eV were 0.4 off and the worst 1.7; those tests had no larger supercell and no relaxation in the hybrid."}, "notes": ["Charges from +1 to −1 were calculated, in a supercell of 64 atoms whose images lie 11.8 Å apart. There, at one mean-value k-point, away from Γ, VASP relaxed eleven defect structures with PBEsol, and then, with r²SCAN+rVV10, the best at each charge that the defect held. A relaxation stops, often at its first step in the second functional, once it is predicted to gain under 4 meV more in the first or 8 meV in the second, and that gain is counted. One that runs out of steps may have up to 50 meV left. The size correction (after Kumagai and Oba) uses a static permittivity of 17 to 22 by axis.", "Only the nearest neighbours are listed, so longer bonds may be left out.", "The remaining notes are on the crystal's structure and ground state.", "The gap in r²SCAN+rVV10 is typically 20 to 30% too narrow, by our tests."], "structure": {"cell": {"a": 5.877, "b": 5.877, "c": 11.481, "alpha": 101.78, "beta": 102.24, "gamma": 100.62}, "sites": [["Ge", "2i", 0.1279, 0.2457, 0.1247], ["Ge", "2i", 0.2415, 0.6162, 0.6207], ["Ge", "2i", 0.244, 0.8698, 0.3799], ["Ge", "2i", 0.3624, 0.255, 0.8678], ["Se", "2i", 0.2074, 0.6968, 0.1511], ["Se", "2i", 0.2975, 0.8065, 0.8499], ["Se", "2i", 0.3034, 0.2988, 0.3547], ["S", "2i", 0.1889, 0.2113, 0.6501]], "relaxed_in": "r²SCAN+rVV10", "starting_structure": "an ordered model of a disordered alloy, made by putting other elements into a structure from the Materials Project or the Crystallography Open Database and relaxing it with the learned potential PET-OMat"}, "values": {"host_band_gap_eV": 1.45, "stable_charges": [1, -1], "transition_levels": [{"charges": "+1/-1", "above_valence_band_eV": 1.09, "below_conduction_band_eV": 0.36}]}, "ground_state": {"method": "r²SCAN+rVV10", "program": "our DFT code", "energy_above_hull_meV_per_atom": 31, "magnetic_order": "none"}, "notes_on_the_results": {"notes": ["VASP then relaxed the perfect cell and three of the defect's structures in DD-RSH-CAM, on the same lattice but without dispersion forces. The perfect cell's atoms moved by up to 0.03 Å, which gained 0.08 eV, and the defect's structures were given the same moves beforehand. The valence-band top is the perfect cell's highest level, moved by r²SCAN's step from its k-point to the true top. The gap of 1.45 eV is DD-RSH-CAM's by our DFT code on r²SCAN's structure, plus the 0.04 eV by which relaxing widened it at the cell's k-point. DD-RSH-CAM's share of exact exchange falls from 100% at short range to 8% at long range, which is the inverse of the crystal's electronic permittivity, and is half way between at 0.4 Å.", "With r²SCAN+rVV10, VASP also relaxed the states that are stable or nearly so in a larger supercell, of 144 atoms whose images lie 15.6 Å apart, and corrected them likewise. That changed their energies by −0.02 eV at +1, +0.05 eV at 0 and +0.03 eV at −1. DD-RSH-CAM wasn't run in that cell, and its energies at those charges are given the same changes.", "As the Fermi level rises through the gap, the defect's charge goes from +1 to −1. (+1/−1) lies 1.09 eV above the valence-band top and 0.36 eV below the conduction-band bottom. It takes more than one electron at once (negative U), and there the charge 0 lies 0.11 eV higher.", "Counting from the valence-band top, the study from r²SCAN+rVV10's energies, in HSE06's gap of 1.5 eV, has (+1/−1) at 0.97 eV. That puts (+1/−1) 0.48 eV below HSE06's conduction-band bottom.", "At a charge of +1, it has 2 Ge at 2.01 to 2.07 Å, where S had 3 Ge at 2.42 Å, and lies 0.8 Å off the site, and one Ge atom has moved 1.0 Å away from the defect's site. At a charge of −1, it has 2 Ge at 2.00 to 2.04 Å, where S had 3 Ge at 2.42 Å, and lies 0.7 Å off the site, and one Ge atom has moved 1.1 Å towards the defect's site.", "The defect's own relaxation in DD-RSH-CAM gained 0.02 eV at +1, 0.02 eV at 0 and 0.04 eV at −1.", "The following capture's numbers are only for information, and aren't settled, since one of its two states isn't counted as stable. At a charge of −1 the defect can capture a hole from the valence-band top, which frees 0.97 eV. The atoms then move, by 8.2 amu^½ Å in mass-weighted distance, and give 0.28 eV to phonons, so the emission peaks at 0.69 eV. Of that relaxation, 0.05 eV is the correction for the cell's size, mostly for the ions' polarisation beyond it. The motion and its forces are only those within the cell. By the forces that set off that motion, the phonons' mean energy is 15 meV, and so the Huang–Rhys factor is 19. That makes the band 0.15 eV wide at half its height in the cold, and 0.29 eV at 300 K. The two states' parabolas cross 0.42 eV up, which is the classical barrier to capture without light. Any error in DD-RSH-CAM's gap passes into these energies. This capture is at the level (0/−1), 0.97 eV above the valence-band top and 0.48 eV below the conduction-band bottom. That isn't among the levels above, since the state at a charge of 0 misses being stable by 0.11 eV where it comes nearest. In that state, with one unpaired electron and 46% of the atoms' spin on one Ge, it has 2 Ge at 1.95 to 2.10 Å, where S had 3 Ge at 2.42 Å, and lies 0.9 Å off the site."]}, "run_times": {"this_property": ["Our DFT code, r²SCAN DFPT permittivity and Born charges with their ground state (16 atoms, 84 k-points, 216-point k-mesh for the density and further k-points of its own for the field's response): 14 s on one H100 GPU.", "Our DFT code, RPA@r²SCAN dielectric matrix at one q-point with its ground state (16 atoms, 2 k-points, 1,537 empty bands, 150 eV screening cutoff): 32 s on 16 vCPUs (AMD EPYC).", "Our DFT code, DD-RSH-CAM single point (16 atoms, 60 k-points): 3.9 min on 32 vCPUs (AMD EPYC).", "Our DFT code, DD-RSH-CAM's screened stand-in single point with band energies (16 atoms, 60 k-points, bands at 9 k-points): 11 min on 32 vCPUs (Intel Xeon).", "Our DFT code, r²SCAN single point (16 atoms, 32 k-points): 13 s on 4 vCPUs (AMD EPYC).", "Our DFT code, r²SCAN single point (16 atoms, 140 k-points): 18 s on 16 vCPUs (AMD EPYC).", "Our DFT code, r²SCAN single point with band energies, 3 runs (16 atoms): from 8 s (60 k-points, bands at 4 k-points) to 20 s (32 k-points, bands at 133 k-points) on 16 vCPUs (AMD EPYC), summing to 41 s.", "Our DFT code, r²SCAN single point with band energies (16 atoms, 32 k-points, bands at 15 k-points): 17 s on 4 vCPUs (AMD EPYC).", "Our DFT code, HSE06 single point with band energies (16 atoms, 60 k-points, bands at 9 k-points): 6.8 min on 32 vCPUs (AMD EPYC).", "Our DFT code, r²SCAN DFPT Γ-point phonons, permittivity and Born charges with their ground state (16 atoms, 84 k-points, 216-point k-mesh for the density and further k-points of its own for the field's response): 7.6 min on 16 vCPUs (AMD EPYC).", "pydefect, finite-size charge corrections, 15 runs: 2 to 3 s each on 4 vCPUs (AMD EPYC), summing to 39 s.", "Its runs, timed or not, include those on the perfect crystal, and the semilocal search for the defect's structures."]}}